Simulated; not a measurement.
{"formula": "Sr2CaGa", "space_group": "P4/mmm", "property": "orbital make-up of the electronic states", "method": {"name": "r²SCAN, with Löwdin's projections of the states", "program": "our DFT code", "known_error": "In our tests on 61 crystals, our DFT code and VASP agreed within 0.05 eV on a centre and 1 point on a share nine times in ten, but another choice of orbitals often changes a share by 10 to 60% of itself, and typically moves a centre by 0.1 eV, or by 0.3 for an early metal's d and 0.7 for a metal's p."}, "notes": ["Our DFT code projects the states on free atoms' orbitals, made orthogonal by Löwdin's method, and our own script averages over energy, so counts and shares are approximate.", "A shell's centre is the mean energy of the middle 80% of its filled states, over all its element's atoms, and its marks are the means around their 10% and 90% points. Its count includes its share of the bonds, so a formally empty shell has one too.", "Energies are from the Fermi level, and states are counted down to −17 eV. A shell may have gaps between its marks, so its centre is a mean and needn't be a level. Weight in a distant band can pull a mark far out, and the centre too.", "Densities of states are of both spins, and are converged to about 5%, except beside narrow peaks and in dips. Those at the Fermi level are averaged over about 0.1 eV, so beside a steep edge they take in its tail.", "The rest of the states lies in shells that aren't named, such as most elements' outer s, or in no orbital, as between the atoms. Most metals' empty p shells aren't projected on, so their neighbours' counts and shares take in part of that weight.", "The empty d shells of Sr and Ca are projected on for the shares, and not for the counts.", "The d shells of Sr and Ca are wide enough to take in part of the neighbours' states, so their weight at the Fermi level can be too high."], "structure": {"cell": {"a": 3.945, "c": 9.977}, "sites": [["Sr", "2g", 0, 0, 0.315], ["Ca", "1c", 0.5, 0.5, 0], ["Ga", "1d", 0.5, 0.5, 0.5]], "relaxed_in": "r²SCAN", "starting_structure": "a calculated one from the Alexandria database"}, "values": {"filled_shells": {"Ga 4s": {"electrons_per_atom": 1.7, "centre_eV": -5.71, "lower_mark_eV": -6.5, "upper_mark_eV": -3.1}, "Ga 4p": {"electrons_per_atom": 3.0, "centre_eV": -1.12, "lower_mark_eV": -2.4, "upper_mark_eV": -0.3}}, "states_at_the_fermi_level_per_eV_per_atom": 0.76, "mean_states_per_eV_per_atom_in_ranges_from_the_fermi_level": {"−1.5 to 0 eV": 0.77, "−0.3 to 0 eV": 0.71, "0 to 0.3 eV": 0.65, "0 to 1.5 eV": 1.07}, "shares_at_the_fermi_level_percent": {"Sr 4d": 37, "Ga 4p": 21, "Ca 3d": 20, "Ga 4s": 1, "the rest": 20}, "states_at_the_fermi_level_per_eV_per_atom_of_its_element": {"Sr 4d": 0.57, "Ca 3d": 0.61, "Ga 4s": 0.042, "Ga 4p": 0.64}}, "ground_state": {"method": "r²SCAN", "program": "our DFT code", "energy_above_hull_meV_per_atom": 66, "magnetic_order": "none"}, "notes_on_the_results": {"notes": ["Within 1.5 eV of the Fermi level the density of states, per eV and atom and averaged over about 0.1 eV, is highest (1.54) at +1.15 eV. Within 1.5 eV of the Fermi level it is lowest (0.62) at −0.85 eV."]}, "run_times": {"this_property": ["Our DFT code, r²SCAN single point with density of states, 2 runs (4 atoms, 324 k-points, 2,023-point k-mesh for the density of states): 23 s each on 4 vCPUs (AMD EPYC).", "Of these, the runs added for the analysis of the shells (methods run: r²SCAN) used 92 vCPU-seconds.", "Of these, the runs added for the analysis of the Fermi level (methods run: r²SCAN) used 92 vCPU-seconds.", "A calculation may also rest on runs that weren't added for it."]}}